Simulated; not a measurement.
{"formula": "AsSe5", "space_group": "Cm", "property": "electric field gradients and quadrupole couplings", "method": {"name": "r²SCAN+rVV10", "program": "dft", "known_error": "In our tests on 74 crystals, 83 quadrupole couplings of various elements lay typically 10% from the measured ones, and within 25% four times in five, though small ones can be far off."}, "notes": ["The gradients are for atoms at rest. Vzz is the tensor's principal value of largest size. A coupling is the size of eQVzz/h, for the isotope's tabulated quadrupole moment Q (Stone, IAEA, INDC(NDS)-0833, 2021). A site's number counts its element's sites in the structure's order."], "caution": "Some of these results are doubtful; see the notes after them.", "structure": {"cell": {"a": 12.723, "b": 3.59, "c": 7.722, "beta": 123.43}, "sites": [["As", "2a", 0, 0, 0], ["Se", "2a", 0.1603, 0, 0.9146], ["Se", "2a", 0.3661, 0, 0.7523], ["Se", "2a", 0.4876, 0, 0.4335], ["Se", "2a", 0.6358, 0, 0.3472], ["Se", "2a", 0.8199, 0, 0.1786]], "relaxed_in": "r²SCAN+rVV10", "starting_structure": "a calculated one from the Alexandria database"}, "values": {"sites": {"As": {"Vzz_1e21_V_per_m2": 3.11, "asymmetry": 0.9, "Vzz_axis": "at 42° to its shortest bond (to Se)", "isotope": "75As", "quadrupole_coupling_size_MHz": 23.4, "highest_NQR_line_MHz": 13.2}, "Se1": {"Vzz_1e21_V_per_m2": 16.4, "asymmetry": 0.12}, "Se2": {"Vzz_1e21_V_per_m2": -40.7, "asymmetry": 0.01}, "Se3": {"Vzz_1e21_V_per_m2": 26.9, "asymmetry": 0.04}, "Se4": {"Vzz_1e21_V_per_m2": 37.8, "asymmetry": 0.27}, "Se5": {"Vzz_1e21_V_per_m2": -63.0, "asymmetry": 0.14}}}, "ground_state": {"method": "r²SCAN+rVV10", "program": "dft", "energy_above_hull_meV_per_atom": 87, "magnetic_order": "none"}, "notes_on_the_results": {"notes": ["By Löwdin's projections, As's p orbital along the axis of Vzz holds 0.90 electrons, and the two across it 0.97 each on average. These counts move charge from anions to cations, so they compare only between sites with like neighbours, and to about 0.03 electron. In our tests an imbalance of under 0.2 electron followed the gradient poorly.", "At Se1, Se2, Se3, Se4 and Se5, a coarser mesh of k-points may change the gradient by up to a quarter, or by 0.04 × 10²¹ V/m² where it is small.", "Where the asymmetry is near 1, Vzz's sign and axis say little."]}, "run_times": {"this_property": ["r²SCAN+rVV10 single point with electric field gradients, 2 runs (6 atoms): 22 s (1,296 k-points) and 42 s (3,024 k-points) on 16 vCPUs (AMD EPYC).", "r²SCAN+rVV10 single point (6 atoms, 675 k-points): 16 s on 16 vCPUs (AMD EPYC).", "Together these used 21 vCPU-minutes."]}}